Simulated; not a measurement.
{"formula": "NaAgSn2Br6", "space_group": "R3", "property": "spin–orbit splittings at the band edges", "method": {"name": "r²SCAN with spin–orbit coupling", "program": "dft", "known_error": "In our tests on 11 semiconductors with no atom heavier than tellurium, r²SCAN's split-off energies were typically 5% under the measured ones (in Carrier and Wei, arXiv:cond-mat/0403409), while its gaps are usually too narrow, and its spin splittings have had only one test against measurement (Sakano et al., arXiv:1205.3005)."}, "notes": ["The bands, and so the gap, were made self-consistent with spin–orbit coupling, with no atom moved.", "Coordinates of k are in the reciprocal axes of the conventional cell.", "The remaining notes are on the crystal's structure and ground state.", "r²SCAN+rVV10 puts Cu's and Ag's filled d levels too high, so such a compound's gap is typically 1 to 2 eV too narrow, and can close.", "With spin–orbit coupling a gap in r²SCAN+rVV10 is usually too narrow, so it needn't be nearer the real one than the gap without."], "values": {"r²SCAN_gap_without_the_coupling_eV": 2.66, "r²SCAN_gap_with_the_coupling_eV": 2.48, "valence_top_at": "near k = (0.04, 0, 0.04)", "conduction_bottom_at": "near k = (0.04, 0.08, 0.02)", "valence_spin_splitting_meV": 27, "valence_spin_splitting_coefficient_α_eV_Å": 0.34, "conduction_spin_splitting_meV": 120, "conduction_spin_splitting_coefficient_α_eV_Å": 0.69}, "structure": {"cell": {"a": 7.486, "c": 19.587}, "sites": [["Na", "3a", 0, 0, 0], ["Ag", "3a", 0, 0, 0.4956], ["Sn", "3a", 0, 0, 0.1919], ["Sn", "3a", 0, 0, 0.6894], ["Br", "9b", 0.0238, 0.7175, 0.5987], ["Br", "9b", 0.0262, 0.3106, 0.1008]], "relaxed_in": "r²SCAN+rVV10", "starting_structure": "a calculated one from the Alexandria database"}, "ground_state": {"method": "r²SCAN+rVV10", "program": "dft", "energy_above_hull_meV_per_atom": 39, "magnetic_order": "none"}, "notes_on_the_results": {"notes": ["Without the coupling, neither edge is a threefold level that lies clear of the other bands, so no split-off energy is given.", "Spins at the valence edge: the band's two branches lie 27 meV apart. The edge lies 0.043 Å⁻¹ from Γ, where time reversal makes them meet, and 6.2 meV higher than the band there. Near Γ they part by 2αk, with a linear coefficient α of 0.34 eV Å across [0 0 1] and 0.05 along it. The spins circle round the point at right angles to k, in Rashba's pattern. Their component along any one axis makes up at most 49% of their squared length, with each direction of k weighted by its splitting squared. Rashba's pattern makes up 99% of the spins' squared length, with the same weights.", "Spins at the conduction edge: the band's two branches lie 115 meV apart. The edge lies 0.107 Å⁻¹ from Γ, where time reversal makes them meet, and 43 meV lower than the band there. Near Γ they part by 2αk, with a linear coefficient α of 0.69 eV Å across [0 0 1] and next to nothing along it. The two branches carry next to no spin. What they have is about 7% of a full spin, and its share on one axis, 59%, doesn't count."]}, "run_times": {"this_property": ["r²SCAN single point, 2 runs (10 atoms): 11 s (3×3×3 k-mesh) and 35 s (5×5×5 k-mesh) on 4 vCPUs (Intel Xeon).", "r²SCAN single point with band energies, 4 runs (10 atoms, 3×3×3 k-mesh): from 22 s (bands at 4 k-points) to 44 s (bands at 30 k-points) on 4 vCPUs (Intel Xeon), summing to 2.1 min.", "r²SCAN+SOC single point with band energies (10 atoms, 3×3×3 k-mesh, with a search for the band edges over many further k-points): 25 s on 16 vCPUs (Intel Xeon).", "Together these used 18 vCPU-minutes."]}}